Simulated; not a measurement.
{"material": "amorphous Sr₀.₇Ga₀.₃O₁.₁₅ on GaN", "family": "amorphous insulators on GaN and silicon carbide", "design": {"channel": "GaN", "host": "Sr", "guest": "Ga", "share": 0.3, "nitrogen": 0}, "what": "one periodic stack of amorphous Sr₀.₇Ga₀.₃O₁.₁₅ and GaN(0001), with two interfaces", "formula": "Ga136Sr37H18N120O70", "method": "Quenched from the melt with the learned potential PET-MAD, and partly relaxed in r²SCAN with the channel's inner planes held. The barriers use this stack's line-up, HSE06 edges for the channel, and dielectric-dependent PBE0 edges for the vibrating glass. The channel is two mirrored halves, whose backs are capped with hydrogen and face each other across a gap.", "check_against_measurements": {"summary": "Barriers for holes were compared with 18 photoemission values from three groups, mostly of simple oxides on GaN. A change of insulator within one group's values was 0.63 eV off, against 1.03 eV for predicting no change, but among the metal oxides alone it was hardly better than predicting no change. Barriers for electrons failed the same check (1.6 eV off, no better than no change), and oxynitrides, the interface's own dipole and the other properties are unchecked.", "properties": {"barrier for holes": {"bar": "missed, with an error in a change of 0.63 eV, where 0.5 was allowed and predicting no change gives 1.03", "least_change_taken_as_resolved": "0.65 eV"}}, "failed": {"barrier for electrons": "an error in a change of 1.63 eV, against a bar of 0.50 and 1.60 for predicting no change"}}, "known_limit": "Against 12 measured cases on GaN and SiC, ten of this method's conduction edges were within about 0.8 eV, as often high as low. MgO's was about 3 eV too low, and that of an oxide of Al and Ti 1.5 eV too high. So a change in the barrier for electrons between insulators was no better than predicting none.", "caveats": ["By our own rule, a cell is partly crystallised if its cations' strongest Bragg peak is over half a perfect crystal's. Glassy ones have 0.15 to 0.4 of it, and some lie between.", "The hybrid's gaps of these glasses can miss those of real films by about 2 eV either way. Silica's is 9.9 eV against a measured 8.9 (Afanas'ev and Stesmans, 2000), and MgO's barriers on GaN are 2.3 eV for holes and 0.1 for electrons, against a measured 1.2 and 2.8 (Supardan and colleagues, 2019)."], "quench_ps": 13.8, "partly_crystallised": false, "strongest_bragg_peak_of_the_cations": 0.164, "barriers_ev": {"electrons": 1.175, "holes": 0.668}, "r2scan_gap_at_one_k_point_ev": 1.821, "largest_force_left_ev_angstrom": 0.124, "structure_from_learned_potential": {"lattice_angstrom": [[9.567, 5.524, 0.0], [-9.567, 5.524, 0.0], [0.0, 0.0, 50.726]], "sites_fractional": [["Ga", 0.0079, 0.5041, 0.5537], ["Ga", 0.1623, 0.8351, 0.5529], ["Ga", 0.9773, 0.9843, 0.5528], ["Ga", 0.1682, 0.3317, 0.552], ["Ga", 0.3399, 0.6747, 0.5529], ["Ga", 0.3294, 0.1563, 0.5571], ["Ga", 0.4991, 0.4988, 0.553], ["Ga", 0.6869, 0.8392, 0.5516], ["Ga", 0.5089, 0.0023, 0.5549], ["Ga", 0.6633, 0.3361, 0.5561], ["Ga", 0.8344, 0.6725, 0.5451], ["Ga", 0.836, 0.1739, 0.5542], ["N", 0.1707, 0.6707, 0.5406], ["N", 0.3372, 0.9972, 0.5414], ["N", 0.1586, 0.1561, 0.5432], ["N", 0.3336, 0.502, 0.5404], ["N", 0.5121, 0.8354, 0.5411], ["N", 0.4936, 0.3289, 0.5418], ["N", 0.6634, 0.6633, 0.5389], ["N", 0.8337, 0.013, 0.5383], ["N", 0.6703, 0.1747, 0.5415], ["N", 0.8364, 0.5032, 0.5416], ["N", 0.9998, 0.8368, 0.5376], ["N", 0.0032, 0.3368, 0.5405], ["Ga", 0.1672, 0.6672, 0.5021], ["Ga", 0.3347, 0.0005, 0.5029], ["Ga", 0.1663, 0.1647, 0.5031], ["Ga", 0.3333, 0.5006, 0.502], ["Ga", 0.5016, 0.8344, 0.5024], ["Ga", 0.4988, 0.3317, 0.503], ["Ga", 0.664, 0.6659, 0.5004], ["Ga", 0.8337, 0.0025, 0.5009], ["Ga", 0.667, 0.1674, 0.5029], ["Ga", 0.8333, 0.4976, 0.5018], ["Ga", 0.0022, 0.8357, 0.4999], ["Ga", 1.0, 0.333, 0.502], ["N", 0.0, 0.5, 0.4893], ["N", 0.1667, 0.8333, 0.4893], ["N", 0.0, 0.0, 0.4893], ["N", 0.1667, 0.3333, 0.4893], ["N", 0.3333, 0.6667, 0.4893], ["N", 0.3333, 0.1667, 0.4893], ["N", 0.5, 0.5, 0.4893], ["N", 0.6667, 0.8333, 0.4893], ["N", 0.5, 0.0, 0.4893], ["N", 0.6667, 0.3333, 0.4893], ["N", 0.8333, 0.6667, 0.4893], ["N", 0.8333, 0.1667, 0.4893], ["Ga", 0.0, 0.5, 0.4507], ["Ga", 0.1667, 0.8333, 0.4507], ["Ga", 0.0, 0.0, 0.4507], ["Ga", 0.1667, 0.3333, 0.4507], ["Ga", 0.3333, 0.6667, 0.4507], ["Ga", 0.3333, 0.1667, 0.4507], ["Ga", 0.5, 0.5, 0.4507], ["Ga", 0.6667, 0.8333, 0.4507], ["Ga", 0.5, 0.0, 0.4507], ["Ga", 0.6667, 0.3333, 0.4507], ["Ga", 0.8333, 0.6667, 0.4507], ["Ga", 0.8333, 0.1667, 0.4507], ["N", 0.1667, 0.6667, 0.4381], ["N", 0.3333, 1.0, 0.4381], ["N", 0.1667, 0.1667, 0.4381], ["N", 0.3333, 0.5, 0.4381], ["N", 0.5, 0.8333, 0.4381], ["N", 0.5, 0.3333, 0.4381], ["N", 0.6667, 0.6667, 0.4381], ["N", 0.8333, 1.0, 0.4381], ["N", 0.6667, 0.1667, 0.4381], ["N", 0.8333, 0.5, 0.4381], ["N", 0.0, 0.8333, 0.4381], ["N", 1.0, 0.3333, 0.4381], ["Ga", 0.1667, 0.6667, 0.3995], ["Ga", 0.3333, 1.0, 0.3995], ["Ga", 0.1667, 0.1667, 0.3995], ["Ga", 0.3333, 0.5, 0.3995], ["Ga", 0.5, 0.8333, 0.3995], ["Ga", 0.5, 0.3333, 0.3995], ["Ga", 0.6667, 0.6667, 0.3995], ["Ga", 0.8333, 1.0, 0.3995], ["Ga", 0.6667, 0.1667, 0.3995], ["Ga", 0.8333, 0.5, 0.3995], ["Ga", 0.0, 0.8333, 0.3995], ["Ga", 1.0, 0.3333, 0.3995], ["N", 0.0, 0.5, 0.3869], ["N", 0.1667, 0.8333, 0.3869], ["N", 0.0, 0.0, 0.3869], ["N", 0.1667, 0.3333, 0.3869], ["N", 0.3333, 0.6667, 0.3869], ["N", 0.3333, 0.1667, 0.3869], ["N", 0.5, 0.5, 0.3869], ["N", 0.6667, 0.8333, 0.3869], ["N", 0.5, 0.0, 0.3869], ["N", 0.6667, 0.3333, 0.3869], ["N", 0.8333, 0.6667, 0.3869], ["N", 0.8333, 0.1667, 0.3869], ["Ga", 0.0, 0.5, 0.3483], ["Ga", 0.1667, 0.8333, 0.3483], ["Ga", 0.0, 0.0, 0.3483], ["Ga", 0.1667, 0.3333, 0.3483], ["Ga", 0.3333, 0.6667, 0.3483], ["Ga", 0.3333, 0.1667, 0.3483], ["Ga", 0.5, 0.5, 0.3483], ["Ga", 0.6667, 0.8333, 0.3483], ["Ga", 0.5, 0.0, 0.3483], ["Ga", 0.6667, 0.3333, 0.3483], ["Ga", 0.8333, 0.6667, 0.3483], ["Ga", 0.8333, 0.1667, 0.3483], ["N", 0.1667, 0.6667, 0.3357], ["N", 0.3333, 1.0, 0.3357], ["N", 0.1667, 0.1667, 0.3357], ["N", 0.3333, 0.5, 0.3357], ["N", 0.5, 0.8333, 0.3357], ["N", 0.5, 0.3333, 0.3357], ["N", 0.6667, 0.6667, 0.3357], ["N", 0.8333, 1.0, 0.3357], ["N", 0.6667, 0.1667, 0.3357], ["N", 0.8333, 0.5, 0.3357], ["N", 0.0, 0.8333, 0.3357], ["N", 1.0, 0.3333, 0.3357], ["H", 0.3333, 1.0, 0.3156], ["H", 0.1667, 0.1667, 0.3156], ["H", 0.3333, 0.5, 0.3156], ["H", 0.5, 0.8333, 0.3156], ["H", 0.6667, 0.6667, 0.3156], ["H", 0.6667, 0.1667, 0.3156], ["H", 0.8333, 0.5, 0.3156], ["H", 0.0, 0.8333, 0.3156], ["H", 1.0, 0.3333, 0.3156], ["Ga", 0.004, 0.4898, 0.9974], ["Ga", 0.1671, 0.8329, 0.998], ["Ga", 0.0009, 0.9967, 0.9992], ["Ga", 0.1683, 0.3252, 0.9968], ["Ga", 0.3298, 0.6639, 0.9976], ["Ga", 0.3494, 0.1703, 0.999], ["Ga", 0.503, 0.507, 0.9972], ["Ga", 0.6644, 0.8314, 0.0117], ["Ga", 0.4975, 0.9932, 0.0024], ["Ga", 0.6675, 0.3353, 0.0072], ["Ga", 0.8369, 0.6657, 0.9968], ["Ga", 0.8293, 0.1592, 0.9983], ["N", 0.1644, 0.6638, 0.0114], ["N", 0.3325, 0.997, 0.0131], ["N", 0.1738, 0.1629, 0.0114], ["N", 0.3317, 0.4982, 0.0108], ["N", 0.4939, 0.8246, 0.0148], ["N", 0.5044, 0.3434, 0.0134], ["N", 0.6714, 0.6658, 0.013], ["N", 0.8343, 0.999, 0.0139], ["N", 0.6652, 0.1656, 0.0131], ["N", 0.839, 0.5002, 0.0116], ["N", 0.0004, 0.8293, 0.0118], ["N", 0.9999, 0.3226, 0.0117], ["Ga", 0.1664, 0.6667, 0.05], ["Ga", 0.3314, 0.9993, 0.0511], ["Ga", 0.168, 0.167, 0.05], ["Ga", 0.3324, 0.4997, 0.0497], ["Ga", 0.4955, 0.8313, 0.053], ["Ga", 0.4981, 0.3342, 0.0518], ["Ga", 0.6673, 0.662, 0.0519], ["Ga", 0.8375, 0.0038, 0.0524], ["Ga", 0.6672, 0.1653, 0.052], ["Ga", 0.8373, 0.5028, 0.0511], ["Ga", 0.0006, 0.8329, 0.0502], ["Ga", 0.0011, 0.3325, 0.0501], ["N", 0.0, 0.5, 0.0638], ["N", 0.1667, 0.8333, 0.0638], ["N", 0.0, 0.0, 0.0638], ["N", 0.1667, 0.3333, 0.0638], ["N", 0.3333, 0.6667, 0.0638], ["N", 0.3333, 0.1667, 0.0638], ["N", 0.5, 0.5, 0.0638], ["N", 0.6667, 0.8333, 0.0638], ["N", 0.5, 0.0, 0.0638], ["N", 0.6667, 0.3333, 0.0638], ["N", 0.8333, 0.6667, 0.0638], ["N", 0.8333, 0.1667, 0.0638], ["Ga", 0.0, 0.5, 0.1024], ["Ga", 0.1667, 0.8333, 0.1024], ["Ga", 0.0, 0.0, 0.1024], ["Ga", 0.1667, 0.3333, 0.1024], ["Ga", 0.3333, 0.6667, 0.1024], ["Ga", 0.3333, 0.1667, 0.1024], ["Ga", 0.5, 0.5, 0.1024], ["Ga", 0.6667, 0.8333, 0.1024], ["Ga", 0.5, 0.0, 0.1024], ["Ga", 0.6667, 0.3333, 0.1024], ["Ga", 0.8333, 0.6667, 0.1024], ["Ga", 0.8333, 0.1667, 0.1024], ["N", 0.1667, 0.6667, 0.115], ["N", 0.3333, 1.0, 0.115], ["N", 0.1667, 0.1667, 0.115], ["N", 0.3333, 0.5, 0.115], ["N", 0.5, 0.8333, 0.115], ["N", 0.5, 0.3333, 0.115], ["N", 0.6667, 0.6667, 0.115], ["N", 0.8333, 1.0, 0.115], ["N", 0.6667, 0.1667, 0.115], ["N", 0.8333, 0.5, 0.115], ["N", 0.0, 0.8333, 0.115], ["N", 1.0, 0.3333, 0.115], ["Ga", 0.1667, 0.6667, 0.1536], ["Ga", 0.3333, 1.0, 0.1536], ["Ga", 0.1667, 0.1667, 0.1536], ["Ga", 0.3333, 0.5, 0.1536], ["Ga", 0.5, 0.8333, 0.1536], ["Ga", 0.5, 0.3333, 0.1536], ["Ga", 0.6667, 0.6667, 0.1536], ["Ga", 0.8333, 1.0, 0.1536], ["Ga", 0.6667, 0.1667, 0.1536], ["Ga", 0.8333, 0.5, 0.1536], ["Ga", 0.0, 0.8333, 0.1536], ["Ga", 1.0, 0.3333, 0.1536], ["N", 0.0, 0.5, 0.1662], ["N", 0.1667, 0.8333, 0.1662], ["N", 0.0, 0.0, 0.1662], ["N", 0.1667, 0.3333, 0.1662], ["N", 0.3333, 0.6667, 0.1662], ["N", 0.3333, 0.1667, 0.1662], ["N", 0.5, 0.5, 0.1662], ["N", 0.6667, 0.8333, 0.1662], ["N", 0.5, 0.0, 0.1662], ["N", 0.6667, 0.3333, 0.1662], ["N", 0.8333, 0.6667, 0.1662], ["N", 0.8333, 0.1667, 0.1662], ["Ga", 0.0, 0.5, 0.2048], ["Ga", 0.1667, 0.8333, 0.2048], ["Ga", 0.0, 0.0, 0.2048], ["Ga", 0.1667, 0.3333, 0.2048], ["Ga", 0.3333, 0.6667, 0.2048], ["Ga", 0.3333, 0.1667, 0.2048], ["Ga", 0.5, 0.5, 0.2048], ["Ga", 0.6667, 0.8333, 0.2048], ["Ga", 0.5, 0.0, 0.2048], ["Ga", 0.6667, 0.3333, 0.2048], ["Ga", 0.8333, 0.6667, 0.2048], ["Ga", 0.8333, 0.1667, 0.2048], ["N", 0.1667, 0.6667, 0.2174], ["N", 0.3333, 1.0, 0.2174], ["N", 0.1667, 0.1667, 0.2174], ["N", 0.3333, 0.5, 0.2174], ["N", 0.5, 0.8333, 0.2174], ["N", 0.5, 0.3333, 0.2174], ["N", 0.6667, 0.6667, 0.2174], ["N", 0.8333, 1.0, 0.2174], ["N", 0.6667, 0.1667, 0.2174], ["N", 0.8333, 0.5, 0.2174], ["N", 0.0, 0.8333, 0.2174], ["N", 1.0, 0.3333, 0.2174], ["H", 0.3333, 1.0, 0.2375], ["H", 0.1667, 0.1667, 0.2375], ["H", 0.3333, 0.5, 0.2375], ["H", 0.5, 0.8333, 0.2375], ["H", 0.6667, 0.6667, 0.2375], ["H", 0.6667, 0.1667, 0.2375], ["H", 0.8333, 0.5, 0.2375], ["H", 0.0, 0.8333, 0.2375], ["H", 1.0, 0.3333, 0.2375], ["Sr", 0.754, 0.0782, 0.8259], ["O", 0.0564, 0.7027, 0.8888], ["O", 0.5741, 0.7598, 0.7175], ["Sr", 0.085, 0.3411, 0.7215], ["Ga", 0.4577, 0.4508, 0.8011], ["Sr", 0.806, 0.7948, 0.8118], ["O", 0.0471, 0.7673, 0.6398], ["O", 0.8165, 0.7791, 0.7643], ["Sr", 0.4883, 0.6109, 0.6787], ["O", 0.0088, 0.4935, 0.5903], ["O", 0.4888, 0.2715, 0.7385], ["O", 0.5946, 0.8344, 0.813], ["Ga", 0.4766, 0.0412, 0.6731], ["Ga", 0.4646, 0.8224, 0.8373], ["O", 0.2613, 0.1078, 0.8627], ["O", 0.3943, 0.8324, 0.7633], ["O", 0.5343, 0.9955, 0.59], ["Sr", 0.1545, 0.1434, 0.8204], ["Sr", 0.1911, 0.097, 0.944], ["O", 0.5013, 0.9578, 0.9681], ["O", 0.7396, 0.1972, 0.7845], ["Sr", 0.5998, 0.9014, 0.8932], ["O", 0.9112, 0.4403, 0.848], ["O", 0.6311, 0.5093, 0.6884], ["Sr", 0.6787, 0.1921, 0.6189], ["O", 0.8289, 0.3827, 0.6956], ["O", 0.7837, 0.1193, 0.9639], ["Ga", 0.3437, 0.8492, 0.9492], ["Ga", 0.0174, 0.3429, 0.6035], ["Ga", 0.3413, 0.5231, 0.6008], ["O", 0.5004, 0.5256, 0.589], ["Sr", 0.6567, 0.5794, 0.7369], ["O", 0.1819, 0.3586, 0.5891], ["Sr", 0.6439, 0.5162, 0.925], ["O", 0.4093, 0.9246, 0.9163], ["O", 0.9756, 0.9898, 0.964], ["Sr", 0.6011, 0.1668, 0.9449], ["Sr", 0.8497, 0.734, 0.6678], ["Ga", 0.2036, 0.3508, 0.6517], ["O", 0.8338, 0.4944, 0.7481], ["O", 0.4143, 0.1901, 0.9652], ["O", 0.07, 0.1119, 0.9036], ["Sr", 0.3349, 0.5054, 0.9365], ["Sr", 0.6846, 0.2324, 0.7345], ["Ga", 0.923, 0.599, 0.863], ["O", 0.0528, 0.3728, 0.7685], ["O", 0.6985, 0.7638, 0.91], ["O", 0.1809, 0.8461, 0.9608], ["O", 0.113, 0.2741, 0.8614], ["Sr", 0.6142, 0.8431, 0.6154], ["O", 0.6677, 0.3609, 0.5914], ["O", 0.2739, 0.7727, 0.8322], ["Sr", 0.4617, 0.3286, 0.6199], ["Sr", 0.1001, 0.9993, 0.6184], ["Sr", 0.8878, 0.6108, 0.6053], ["O", 0.062, 0.6234, 0.7951], ["O", 0.2512, 0.3963, 0.686], ["Sr", 0.9626, 0.258, 0.9372], ["O", 0.0433, 0.3539, 0.6395], ["O", 0.2081, 0.2301, 0.7369], ["O", 0.1224, 0.5751, 0.7134], ["O", 0.5433, 0.9999, 0.8538], ["Sr", 0.3619, 0.032, 0.7719], ["Sr", 0.1792, 0.5159, 0.8504], ["O", 0.3807, 0.3849, 0.8974], ["Ga", 0.1227, 0.7772, 0.8163], ["Sr", 0.311, 0.2054, 0.6945], ["Sr", 0.0354, 0.5575, 0.6623], ["Ga", 0.9404, 0.5326, 0.7183], ["O", 0.819, 0.154, 0.8931], ["O", 0.5243, 0.5529, 0.9626], ["O", 0.3178, 0.1324, 0.5928], ["O", 0.6911, 0.8084, 0.6555], ["O", 0.2334, 0.2067, 0.6446], ["O", 0.8719, 0.9795, 0.8545], ["Sr", 0.629, 0.868, 0.7629], ["Sr", 0.3539, 0.808, 0.7185], ["O", 0.5383, 0.2287, 0.6621], ["Sr", 0.9835, 0.6187, 0.9359], ["O", 0.0026, 0.461, 0.9624], ["O", 0.1792, 0.3085, 0.9609], ["O", 0.3531, 0.6862, 0.59], ["O", 0.8485, 0.1135, 0.738], ["Ga", 0.1179, 0.8896, 0.7017], ["O", 0.7977, 0.4807, 0.6453], ["O", 0.5642, 0.0351, 0.7032], ["O", 0.7507, 0.562, 0.8762], ["O", 0.3567, 0.5149, 0.6362], ["O", 0.2844, 0.955, 0.6819], ["O", 0.8278, 0.863, 0.5793], ["O", 0.6332, 0.527, 0.8149], ["O", 0.3234, 0.68, 0.961], ["Ga", 0.6917, 0.3956, 0.6746], ["O", 0.3637, 0.2558, 0.7913], ["O", 0.1073, 0.8229, 0.5867], ["O", 0.5112, 0.9642, 0.6441], ["O", 0.1438, 0.9272, 0.7967], ["O", 0.0094, 0.9703, 0.6956], ["O", 0.3318, 0.4739, 0.8213], ["Ga", 0.9027, 0.2005, 0.7724], ["Sr", 0.7192, 0.2969, 0.8783], ["Sr", 0.53, 0.5484, 0.86], ["Sr", 0.7402, 0.8349, 0.9537], ["Ga", 0.235, 0.2302, 0.882], ["Sr", 0.2918, 0.9117, 0.8741], ["O", 0.1941, 0.9296, 0.7352], ["Ga", 0.9533, 0.1294, 0.8775], ["Sr", 0.3058, 0.8628, 0.6133], ["O", 0.9679, 0.7013, 0.7047], ["Sr", 0.2581, 0.5857, 0.7821], ["Sr", 0.0165, 0.7386, 0.7601], ["O", 0.8641, 0.1825, 0.5911], ["O", 0.7524, 0.377, 0.9211], ["O", 0.9733, 0.7448, 0.8384], ["Ga", 0.3667, 0.311, 0.7557], ["Sr", 0.0042, 0.011, 0.7476], ["O", 0.4304, 0.7013, 0.8655], ["Sr", 0.8232, 0.4419, 0.799], ["Sr", 0.9103, 0.8335, 0.8853], ["O", 0.444, 0.5022, 0.7657], ["O", 0.9267, 0.0746, 0.7933], ["Sr", 0.7393, 0.9657, 0.6941], ["O", 0.8251, 0.663, 0.961]]}, "structure_after_r2scan": {"lattice_angstrom": [[9.567, 5.524, 0.0], [-9.567, 5.524, 0.0], [0.0, 0.0, 50.726]], "sites_fractional": [["Ga", 0.0058, 0.5044, 0.5538], ["Ga", 0.1611, 0.8345, 0.5531], ["Ga", 0.9776, 0.986, 0.5527], ["Ga", 0.1685, 0.3342, 0.5521], ["Ga", 0.3396, 0.6759, 0.5534], ["Ga", 0.3287, 0.1562, 0.5573], ["Ga", 0.4984, 0.4989, 0.5532], ["Ga", 0.6871, 0.8398, 0.5521], ["Ga", 0.5099, 0.0043, 0.5547], ["Ga", 0.6613, 0.336, 0.5557], ["Ga", 0.8347, 0.6724, 0.5447], ["Ga", 0.8357, 0.1739, 0.5543], ["N", 0.1701, 0.6704, 0.5408], ["N", 0.3365, 0.9973, 0.5415], ["N", 0.1588, 0.1581, 0.5433], ["N", 0.3339, 0.5038, 0.5404], ["N", 0.5122, 0.8363, 0.5414], ["N", 0.4918, 0.3289, 0.5415], ["N", 0.6636, 0.6642, 0.5392], ["N", 0.833, 0.0127, 0.5383], ["N", 0.671, 0.1757, 0.5413], ["N", 0.8353, 0.503, 0.5413], ["N", 0.9995, 0.838, 0.5376], ["N", 0.0027, 0.3374, 0.5405], ["Ga", 0.1673, 0.6672, 0.5024], ["Ga", 0.3346, 0.0005, 0.503], ["Ga", 0.1663, 0.165, 0.5032], ["Ga", 0.3334, 0.501, 0.5021], ["Ga", 0.5016, 0.8344, 0.5026], ["Ga", 0.4983, 0.3316, 0.503], ["Ga", 0.6637, 0.666, 0.5006], ["Ga", 0.8336, 0.0025, 0.5009], ["Ga", 0.6673, 0.1676, 0.5029], ["Ga", 0.8332, 0.4973, 0.5018], ["Ga", 0.0025, 0.836, 0.5], ["Ga", 0.9998, 0.3331, 0.5022], ["N", 0.0, 0.5, 0.4893], ["N", 0.1667, 0.8333, 0.4893], ["N", 0.0, 0.0, 0.4893], ["N", 0.1667, 0.3333, 0.4893], ["N", 0.3333, 0.6667, 0.4893], ["N", 0.3333, 0.1667, 0.4893], ["N", 0.5, 0.5, 0.4893], ["N", 0.6667, 0.8333, 0.4893], ["N", 0.5, 0.0, 0.4893], ["N", 0.6667, 0.3333, 0.4893], ["N", 0.8333, 0.6667, 0.4893], ["N", 0.8333, 0.1667, 0.4893], ["Ga", 0.0, 0.5, 0.4507], ["Ga", 0.1667, 0.8333, 0.4507], ["Ga", 0.0, 0.0, 0.4507], ["Ga", 0.1667, 0.3333, 0.4507], ["Ga", 0.3333, 0.6667, 0.4507], ["Ga", 0.3333, 0.1667, 0.4507], ["Ga", 0.5, 0.5, 0.4507], ["Ga", 0.6667, 0.8333, 0.4507], ["Ga", 0.5, 0.0, 0.4507], ["Ga", 0.6667, 0.3333, 0.4507], ["Ga", 0.8333, 0.6667, 0.4507], ["Ga", 0.8333, 0.1667, 0.4507], ["N", 0.1667, 0.6667, 0.4381], ["N", 0.3333, 1.0, 0.4381], ["N", 0.1667, 0.1667, 0.4381], ["N", 0.3333, 0.5, 0.4381], ["N", 0.5, 0.8333, 0.4381], ["N", 0.5, 0.3333, 0.4381], ["N", 0.6667, 0.6667, 0.4381], ["N", 0.8333, 1.0, 0.4381], ["N", 0.6667, 0.1667, 0.4381], ["N", 0.8333, 0.5, 0.4381], ["N", 0.0, 0.8333, 0.4381], ["N", 1.0, 0.3333, 0.4381], ["Ga", 0.1667, 0.6667, 0.3995], ["Ga", 0.3333, 1.0, 0.3995], ["Ga", 0.1667, 0.1667, 0.3995], ["Ga", 0.3333, 0.5, 0.3995], ["Ga", 0.5, 0.8333, 0.3995], ["Ga", 0.5, 0.3333, 0.3995], ["Ga", 0.6667, 0.6667, 0.3995], ["Ga", 0.8333, 1.0, 0.3995], ["Ga", 0.6667, 0.1667, 0.3995], ["Ga", 0.8333, 0.5, 0.3995], ["Ga", 0.0, 0.8333, 0.3995], ["Ga", 1.0, 0.3333, 0.3995], ["N", 0.0, 0.5, 0.3869], ["N", 0.1667, 0.8333, 0.3869], ["N", 0.0, 0.0, 0.3869], ["N", 0.1667, 0.3333, 0.3869], ["N", 0.3333, 0.6667, 0.3869], ["N", 0.3333, 0.1667, 0.3869], ["N", 0.5, 0.5, 0.3869], ["N", 0.6667, 0.8333, 0.3869], ["N", 0.5, 0.0, 0.3869], ["N", 0.6667, 0.3333, 0.3869], ["N", 0.8333, 0.6667, 0.3869], ["N", 0.8333, 0.1667, 0.3869], ["Ga", 0.0, 0.5, 0.3483], ["Ga", 0.1667, 0.8333, 0.3483], ["Ga", 0.0, 0.0, 0.3483], ["Ga", 0.1667, 0.3333, 0.3483], ["Ga", 0.3333, 0.6667, 0.3483], ["Ga", 0.3333, 0.1667, 0.3483], ["Ga", 0.5, 0.5, 0.3483], ["Ga", 0.6667, 0.8333, 0.3483], ["Ga", 0.5, 0.0, 0.3483], ["Ga", 0.6667, 0.3333, 0.3483], ["Ga", 0.8333, 0.6667, 0.3483], ["Ga", 0.8333, 0.1667, 0.3483], ["N", 0.1667, 0.6667, 0.3357], ["N", 0.3333, 1.0, 0.3357], ["N", 0.1667, 0.1667, 0.3357], ["N", 0.3333, 0.5, 0.3357], ["N", 0.5, 0.8333, 0.3357], ["N", 0.5, 0.3333, 0.3357], ["N", 0.6667, 0.6667, 0.3357], ["N", 0.8333, 1.0, 0.3357], ["N", 0.6667, 0.1667, 0.3357], ["N", 0.8333, 0.5, 0.3357], ["N", 0.0, 0.8333, 0.3357], ["N", 1.0, 0.3333, 0.3357], ["H", 0.3333, 1.0, 0.3156], ["H", 0.1667, 0.1667, 0.3156], ["H", 0.3333, 0.5, 0.3156], ["H", 0.5, 0.8333, 0.3156], ["H", 0.6667, 0.6667, 0.3156], ["H", 0.6667, 0.1667, 0.3156], ["H", 0.8333, 0.5, 0.3156], ["H", 0.0, 0.8333, 0.3156], ["H", 1.0, 0.3333, 0.3156], ["Ga", 0.0037, 0.4915, 0.9973], ["Ga", 0.1654, 0.8331, 0.9983], ["Ga", 0.9986, 0.9968, 0.9992], ["Ga", 0.166, 0.3252, 0.9969], ["Ga", 0.3288, 0.6648, 0.9976], ["Ga", 0.3467, 0.1699, 0.9988], ["Ga", 0.5007, 0.5072, 0.997], ["Ga", 0.6636, 0.8318, 0.0116], ["Ga", 0.4964, 0.9942, 0.0023], ["Ga", 0.6666, 0.3364, 0.007], ["Ga", 0.8349, 0.6659, 0.997], ["Ga", 0.8274, 0.1605, 0.9985], ["N", 0.1641, 0.6648, 0.0116], ["N", 0.3314, 0.9975, 0.0132], ["N", 0.1719, 0.1628, 0.0114], ["N", 0.33, 0.4985, 0.0109], ["N", 0.4934, 0.8256, 0.0147], ["N", 0.5027, 0.3432, 0.0131], ["N", 0.6694, 0.6657, 0.013], ["N", 0.833, 0.9999, 0.014], ["N", 0.6635, 0.1662, 0.0133], ["N", 0.8384, 0.5009, 0.0117], ["N", 0.9988, 0.8297, 0.012], ["N", 0.9985, 0.3238, 0.0118], ["Ga", 0.1663, 0.6668, 0.05], ["Ga", 0.3312, 0.9994, 0.051], ["Ga", 0.1678, 0.167, 0.0499], ["Ga", 0.332, 0.4996, 0.0496], ["Ga", 0.4952, 0.8314, 0.0528], ["Ga", 0.4977, 0.3343, 0.0516], ["Ga", 0.6671, 0.662, 0.0517], ["Ga", 0.8375, 0.0039, 0.0522], ["Ga", 0.667, 0.1656, 0.0519], ["Ga", 0.8373, 0.5028, 0.0509], ["Ga", 0.0005, 0.833, 0.0502], ["Ga", 0.001, 0.3327, 0.05], ["N", 0.0, 0.5, 0.0638], ["N", 0.1667, 0.8333, 0.0638], ["N", 0.0, 0.0, 0.0638], ["N", 0.1667, 0.3333, 0.0638], ["N", 0.3333, 0.6667, 0.0638], ["N", 0.3333, 0.1667, 0.0638], ["N", 0.5, 0.5, 0.0638], ["N", 0.6667, 0.8333, 0.0638], ["N", 0.5, 0.0, 0.0638], ["N", 0.6667, 0.3333, 0.0638], ["N", 0.8333, 0.6667, 0.0638], ["N", 0.8333, 0.1667, 0.0638], ["Ga", 0.0, 0.5, 0.1024], ["Ga", 0.1667, 0.8333, 0.1024], ["Ga", 0.0, 0.0, 0.1024], ["Ga", 0.1667, 0.3333, 0.1024], ["Ga", 0.3333, 0.6667, 0.1024], ["Ga", 0.3333, 0.1667, 0.1024], ["Ga", 0.5, 0.5, 0.1024], ["Ga", 0.6667, 0.8333, 0.1024], ["Ga", 0.5, 0.0, 0.1024], ["Ga", 0.6667, 0.3333, 0.1024], ["Ga", 0.8333, 0.6667, 0.1024], ["Ga", 0.8333, 0.1667, 0.1024], ["N", 0.1667, 0.6667, 0.115], ["N", 0.3333, 1.0, 0.115], ["N", 0.1667, 0.1667, 0.115], ["N", 0.3333, 0.5, 0.115], ["N", 0.5, 0.8333, 0.115], ["N", 0.5, 0.3333, 0.115], ["N", 0.6667, 0.6667, 0.115], ["N", 0.8333, 1.0, 0.115], ["N", 0.6667, 0.1667, 0.115], ["N", 0.8333, 0.5, 0.115], ["N", 0.0, 0.8333, 0.115], ["N", 1.0, 0.3333, 0.115], ["Ga", 0.1667, 0.6667, 0.1536], ["Ga", 0.3333, 1.0, 0.1536], ["Ga", 0.1667, 0.1667, 0.1536], ["Ga", 0.3333, 0.5, 0.1536], ["Ga", 0.5, 0.8333, 0.1536], ["Ga", 0.5, 0.3333, 0.1536], ["Ga", 0.6667, 0.6667, 0.1536], ["Ga", 0.8333, 1.0, 0.1536], ["Ga", 0.6667, 0.1667, 0.1536], ["Ga", 0.8333, 0.5, 0.1536], ["Ga", 0.0, 0.8333, 0.1536], ["Ga", 1.0, 0.3333, 0.1536], ["N", 0.0, 0.5, 0.1662], ["N", 0.1667, 0.8333, 0.1662], ["N", 0.0, 0.0, 0.1662], ["N", 0.1667, 0.3333, 0.1662], ["N", 0.3333, 0.6667, 0.1662], ["N", 0.3333, 0.1667, 0.1662], ["N", 0.5, 0.5, 0.1662], ["N", 0.6667, 0.8333, 0.1662], ["N", 0.5, 0.0, 0.1662], ["N", 0.6667, 0.3333, 0.1662], ["N", 0.8333, 0.6667, 0.1662], ["N", 0.8333, 0.1667, 0.1662], ["Ga", 0.0, 0.5, 0.2048], ["Ga", 0.1667, 0.8333, 0.2048], ["Ga", 0.0, 0.0, 0.2048], ["Ga", 0.1667, 0.3333, 0.2048], ["Ga", 0.3333, 0.6667, 0.2048], ["Ga", 0.3333, 0.1667, 0.2048], ["Ga", 0.5, 0.5, 0.2048], ["Ga", 0.6667, 0.8333, 0.2048], ["Ga", 0.5, 0.0, 0.2048], ["Ga", 0.6667, 0.3333, 0.2048], ["Ga", 0.8333, 0.6667, 0.2048], ["Ga", 0.8333, 0.1667, 0.2048], ["N", 0.1667, 0.6667, 0.2174], ["N", 0.3333, 1.0, 0.2174], ["N", 0.1667, 0.1667, 0.2174], ["N", 0.3333, 0.5, 0.2174], ["N", 0.5, 0.8333, 0.2174], ["N", 0.5, 0.3333, 0.2174], ["N", 0.6667, 0.6667, 0.2174], ["N", 0.8333, 1.0, 0.2174], ["N", 0.6667, 0.1667, 0.2174], ["N", 0.8333, 0.5, 0.2174], ["N", 0.0, 0.8333, 0.2174], ["N", 1.0, 0.3333, 0.2174], ["H", 0.3333, 1.0, 0.2375], ["H", 0.1667, 0.1667, 0.2375], ["H", 0.3333, 0.5, 0.2375], ["H", 0.5, 0.8333, 0.2375], ["H", 0.6667, 0.6667, 0.2375], ["H", 0.6667, 0.1667, 0.2375], ["H", 0.8333, 0.5, 0.2375], ["H", 0.0, 0.8333, 0.2375], ["H", 1.0, 0.3333, 0.2375], ["Sr", 0.743, 0.0782, 0.8264], ["O", 0.0436, 0.7088, 0.8893], ["O", 0.5592, 0.7595, 0.7179], ["Sr", 0.0723, 0.3353, 0.7221], ["Ga", 0.4463, 0.4499, 0.8002], ["Sr", 0.8015, 0.7991, 0.8108], ["O", 0.0142, 0.7662, 0.6387], ["O", 0.8135, 0.7738, 0.7635], ["Sr", 0.4831, 0.6089, 0.6793], ["O", 0.9972, 0.4915, 0.5903], ["O", 0.4842, 0.2795, 0.7383], ["O", 0.585, 0.8362, 0.8141], ["Ga", 0.4716, 0.0483, 0.6735], ["Ga", 0.4541, 0.8272, 0.8378], ["O", 0.248, 0.1123, 0.8624], ["O", 0.3893, 0.8369, 0.7643], ["O", 0.5376, 0.0049, 0.5898], ["Sr", 0.1428, 0.1464, 0.8201], ["Sr", 0.1835, 0.0953, 0.9432], ["O", 0.4975, 0.9595, 0.968], ["O", 0.7297, 0.1988, 0.7848], ["Sr", 0.5904, 0.9023, 0.8934], ["O", 0.9007, 0.4435, 0.8487], ["O", 0.6421, 0.5233, 0.6887], ["Sr", 0.6874, 0.2099, 0.6196], ["O", 0.8305, 0.3852, 0.6956], ["O", 0.7797, 0.1222, 0.9643], ["Ga", 0.3388, 0.8502, 0.9493], ["Ga", 0.016, 0.3462, 0.6032], ["Ga", 0.3428, 0.5282, 0.6013], ["O", 0.4969, 0.5227, 0.5891], ["Sr", 0.6463, 0.5726, 0.738], ["O", 0.1815, 0.3656, 0.5889], ["Sr", 0.6351, 0.5185, 0.9237], ["O", 0.4024, 0.9298, 0.9166], ["O", 0.9702, 0.9864, 0.9642], ["Sr", 0.5938, 0.1662, 0.9439], ["Sr", 0.844, 0.748, 0.67], ["Ga", 0.1948, 0.351, 0.6517], ["O", 0.8252, 0.4977, 0.7475], ["O", 0.4064, 0.1881, 0.9647], ["O", 0.0615, 0.1174, 0.9038], ["Sr", 0.3256, 0.5029, 0.9365], ["Sr", 0.6757, 0.2352, 0.7351], ["Ga", 0.9123, 0.6027, 0.8633], ["O", 0.0445, 0.3539, 0.7698], ["O", 0.693, 0.7687, 0.9104], ["O", 0.1759, 0.845, 0.9613], ["O", 0.1043, 0.284, 0.8622], ["Sr", 0.6161, 0.8599, 0.6163], ["O", 0.6598, 0.3625, 0.5907], ["O", 0.2658, 0.7851, 0.8336], ["Sr", 0.4502, 0.3248, 0.6206], ["Sr", 0.0815, 0.9931, 0.6173], ["Sr", 0.8698, 0.6095, 0.6046], ["O", 0.0544, 0.6203, 0.797], ["O", 0.2399, 0.397, 0.6861], ["Sr", 0.9566, 0.2592, 0.937], ["O", 0.0406, 0.3623, 0.639], ["O", 0.1972, 0.2241, 0.736], ["O", 0.1212, 0.576, 0.7268], ["O", 0.5355, 0.0045, 0.8547], ["Sr", 0.3536, 0.0325, 0.7725], ["Sr", 0.1687, 0.5212, 0.8473], ["O", 0.3745, 0.3873, 0.8974], ["Ga", 0.1133, 0.7794, 0.8169], ["Sr", 0.2936, 0.1982, 0.6938], ["Sr", 0.0211, 0.5655, 0.6593], ["Ga", 0.9403, 0.5316, 0.7191], ["O", 0.8087, 0.1559, 0.8942], ["O", 0.5179, 0.5535, 0.9624], ["O", 0.3131, 0.1266, 0.5929], ["O", 0.6796, 0.8139, 0.6567], ["O", 0.2157, 0.2015, 0.6443], ["O", 0.8653, 0.9884, 0.8548], ["Sr", 0.6178, 0.8634, 0.7639], ["Sr", 0.3481, 0.8074, 0.7196], ["O", 0.5237, 0.2359, 0.665], ["Sr", 0.9734, 0.6171, 0.9357], ["O", 0.0037, 0.4653, 0.9623], ["O", 0.1722, 0.3058, 0.9611], ["O", 0.3544, 0.6915, 0.5906], ["O", 0.8344, 0.106, 0.7383], ["Ga", 0.1181, 0.8843, 0.701], ["O", 0.7837, 0.4587, 0.6436], ["O", 0.5536, 0.0389, 0.704], ["O", 0.7386, 0.5642, 0.8758], ["O", 0.355, 0.5089, 0.6364], ["O", 0.2766, 0.9465, 0.6793], ["O", 0.8296, 0.8677, 0.58], ["O", 0.6235, 0.5269, 0.8134], ["O", 0.3225, 0.6823, 0.9612], ["Ga", 0.6893, 0.3988, 0.6752], ["O", 0.351, 0.2543, 0.7906], ["O", 0.1055, 0.8206, 0.5868], ["O", 0.5186, 0.9851, 0.644], ["O", 0.1309, 0.9254, 0.7962], ["O", 0.0067, 0.9634, 0.6968], ["O", 0.3227, 0.4717, 0.821], ["Ga", 0.8861, 0.1895, 0.7728], ["Sr", 0.71, 0.2976, 0.8783], ["Sr", 0.5169, 0.5493, 0.8585], ["Sr", 0.7324, 0.8329, 0.9541], ["Ga", 0.2252, 0.2363, 0.882], ["Sr", 0.2821, 0.9179, 0.8747], ["O", 0.1918, 0.9254, 0.7345], ["Ga", 0.9449, 0.1371, 0.8779], ["Sr", 0.3156, 0.8898, 0.6124], ["O", 0.988, 0.691, 0.6988], ["Sr", 0.2395, 0.5776, 0.7775], ["Sr", 0.0184, 0.734, 0.7603], ["O", 0.8635, 0.1827, 0.5911], ["O", 0.746, 0.3808, 0.9213], ["O", 0.9627, 0.7478, 0.8385], ["Ga", 0.3547, 0.3094, 0.7551], ["Sr", 0.9953, 0.0049, 0.7476], ["O", 0.4195, 0.703, 0.8655], ["Sr", 0.8092, 0.4438, 0.8], ["Sr", 0.9018, 0.8399, 0.8848], ["O", 0.4297, 0.5005, 0.7649], ["O", 0.9036, 0.0586, 0.7934], ["Sr", 0.7235, 0.9673, 0.6955], ["O", 0.8172, 0.6602, 0.9614]]}, "definitions": "The barrier for holes is the channel's valence edge less the insulator's, and that for electrons is the insulator's conduction edge less the channel's. By our own rule, the glass's valence edge passes over one filled level for every 20 anions, which in oxides usually puts it 0.2 to 0.7 eV under the highest, and with nitrogen can put it further. Its conduction edge passes over up to as many empty levels that are spread over fewer than ten atoms.", "run_times": ["r²SCAN and HSE06 on the channel's crystal (4 atoms): 11 s on 16 vCPUs (Intel Xeon).", "melt, quench and vibrations of the glass with PET-MAD, 6 runs (101 atoms): 929 to 975 s each on 4 vCPUs (Intel Xeon).", "r²SCAN relaxation of the glass in the DFT code, 6 runs (101 atoms): 271 to 948 s each on 16 vCPUs (Intel Xeon).", "levels of the glass in the DFT code, once with HSE06 and twice with dielectric-dependent PBE0, 6 runs (101 atoms): 390 to 1,043 s each on 16 vCPUs (Intel Xeon).", "melt and quench of the insulator on the channel with PET-MAD, 10 runs (291 atoms): 673 to 2,054 s each on 16 vCPUs (AMD EPYC, Intel Xeon).", "r²SCAN relaxation of the stack in the DFT code, 10 runs (381 atoms): 412 to 1,429 s each on 16 vCPUs (AMD EPYC, Intel Xeon)."]}